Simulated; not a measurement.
{"formula": "Ru2Sn3", "space_group": "P-4c2", "property": "optical response and colour of a metal", "method": {"name": "r²SCAN", "program": "dft", "known_error": "In our tests on 21 metals, its reflectance near 633 nm missed the measured one by 4 percentage points in the median, but by 19 to 28 in copper, TiN and AuAl₂, and in an earlier test by 38 in VN."}, "notes": ["The spectrum is that of independent particles, without local fields or spin–orbit coupling. The free electrons' damping isn't calculated, but taken as 0.1 eV. The transitions between bands are smeared by 0.1 eV, and their lifetimes, which would smooth peaks and dips, are left out.", "A reflectance is a flat surface's at normal incidence, and the colour is that of its mirror reflection in daylight. They and ε are means over polarisations. The film is free-standing and has that mean ε, and the sunlight is AM1.5G. The sphere is far smaller than the wavelength, and a value for a range is a mean over photon energy."], "caution": "Some of these results are doubtful; see the notes after them.", "values": {"unscreened_plasma_energy_of_free_electrons_eV": null, "polarisation_of_plasmon_and_onset": "none, as they are those of the mean ε", "lowest_plasmon_eV": null, "interband_onset_eV": 0.86, "reflectance_percent": {"450 nm": 47, "550 nm": 49, "633 nm": 49, "650 nm": 49}, "permittivity_at_633_nm": {"ε1": 15, "ε2": 20}, "interband_ε2": {"0.5 eV": 0.14, "0.75 eV": 0.4, "1 eV": 4.6, "1.25 eV": 23, "1.5 eV": 28, "2 eV": 20, "3 eV": 17, "5 eV": 19}, "colour_CIELAB": {"L*": 75, "a*": 0, "b*": 2, "C*": 2}, "sunlight_absorbed_by_an_opaque_piece_percent": 50, "daylight_through_a_10_nm_film_percent": 21, "width_of_hyperbolic_range_eV": 0.0, "absorption_of_a_small_sphere_in_water_um2_per_um3": {"400 to 700 nm": 9.1, "700 to 1350 nm": 2.2}, "mean_interband_ε2_from_800_to_2500_nm": 12}, "structure": {"cell": {"a": 6.196, "c": 9.973}, "sites": [["Ru", "2a", 0, 0, 0.25], ["Ru", "2d", 0.5, 0.5, 0], ["Ru", "4i", 0, 0.5, 0.1238], ["Sn", "4e", 0.3205, 0.3205, 0.25], ["Sn", "8j", 0.1582, 0.2782, 0.9159]], "relaxed_in": "r²SCAN", "starting_structure": "a measured one from the Crystallography Open Database"}, "ground_state": {"method": "r²SCAN", "program": "dft", "energy_above_hull_meV_per_atom": 0, "magnetic_order": "none"}, "notes_on_the_results": {"notes": ["In this method it is a semimetal, whose few free carriers depend on how the Fermi level is smeared. Their plasma energy comes out about 0.6 eV (0.5 across c and 0.7 along c), which is too rough to count as a value, and the plasmon gets none either.", "Up to 8 eV, the mean ε₂ of the transitions between bands has local peaks of 29 at 1.4 eV and 21 at 4.7 eV. It first reaches 1 at 0.86 eV.", "At 633 nm, depending on the polarisation, it reflects 47% across c and 52% along c, a contrast of 5 points.", "The absorption of a small sphere of it in water has no strong, clear peak between 0.5 and 5 eV, but rises to 28 μm² per μm³ by 5 eV. The sphere's plasmon needs ε₁ near −3.5 and a small ε₂.", "From 4.55 eV to 4.83 eV, ε₁ is negative for one polarisation and positive for another. But to count as hyperbolic it has to be larger in size than ε₂ in both, and no such range is 0.05 eV wide. Within that stretch it comes nearest at 4.68 eV, where ε is 3.2 + 22i across c and −1.3 + 19i along c.", "The remaining notes are on the crystal's structure and ground state.", "The ground state's bands, in r²SCAN, touch or overlap only slightly, and that functional can close a real gap.", "Spin–orbit coupling takes the ground state's density of states at the Fermi level from 0.04 to 0.00 per eV per atom."]}, "run_times": {"this_property": ["r²SCAN single point with independent-particle optics (20 atoms, 150 k-points, 151 empty bands): 56 min on 16 vCPUs (AMD EPYC)."]}}